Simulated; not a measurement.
{"formula": "SrCa5", "space_group": "Cm", "property": "relaxed structure and formation energy", "method": {"name": "r²SCAN", "program": "dft", "known_error": "On alloys and other crystals with few anions or none in our tests, it missed measured formation enthalpies by 0.05 eV per atom and volumes by 1.5% on average. Its competing phases and elements may have used any of our builds. Put on one zero, their energies agreed within 0.13 meV per atom in nine of ten, but about one magnetic run in fifty ended in another state."}, "notes": ["A learned potential took the relaxation's first steps, and DFT finished it. No distortion of lower symmetry was looked for, except any that an order of spins or orbitals brings, so the crystal may be unstable against one.", "The states at the Fermi level are averaged over about 0.1 eV.", "A label such as Ca1 counts that element's sites, in the structure's order."], "structure": {"cell": {"a": 14.784, "b": 4.016, "c": 9.518, "beta": 105.09}, "sites": [["Sr", "2a", 0, 0, 0], ["Ca", "2a", 0.053, 0, 0.6056], ["Ca", "2a", 0.3289, 0, 0.6592], ["Ca", "2a", 0.3832, 0, 0.2801], ["Ca", "2a", 0.6665, 0, 0.3362], ["Ca", "2a", 0.7231, 0, 0.941]], "relaxed_in": "r²SCAN", "before_relaxation": {"source": "a calculated one from the Alexandria database", "space_group": "Cm", "cell": {"a": 14.85, "b": 3.936, "c": 9.427, "beta": 105.83}, "sites": [["Sr", "2a", 0, 0, 0], ["Ca", "2a", 0.0553, 0, 0.6083], ["Ca", "2a", 0.3304, 0, 0.6603], ["Ca", "2a", 0.386, 0, 0.2826], ["Ca", "2a", 0.668, 0, 0.338], ["Ca", "2a", 0.725, 0, 0.9425]]}}, "values": {"formation_energy_eV_per_atom": null, "cohesive_energy_eV_per_atom": 2.05, "band_gap_eV": 0.0, "states_at_fermi_level_per_eV_per_atom": 0.33, "unenhanced_sommerfeld_coefficient_mJ_per_K2_per_mol_of_atoms": 0.79, "density_g_per_cm3": 1.75, "volume_Å3_per_atom": 45.47, "magnetic_order": "ferrimagnetic", "kind_of_order_is_decided_in_this_method": true, "net_moment_μB_per_formula_unit": 0.07, "dimensions_of_bonding": 3, "is_polar": true, "nearest_neighbours_Å": {"Ca–Ca": 3.89, "Sr–Ca": 3.98}, "neighbours": {"Sr": "10 Ca at 3.98 to 4.08 Å and 2 Sr at 4.02 Å [anticuboctahedron]", "Ca1": "11 Ca at 3.96 to 4.05 Å and 1 Sr at 4.03 Å [anticuboctahedron]", "Ca2": "10 Ca at 3.89 to 4.02 Å and 2 Sr at 4.08 Å [anticuboctahedron]", "Ca3": "10 Ca at 3.89 to 4.08 Å and 2 Sr at 4.06 Å [anticuboctahedron]", "Ca4": "10 Ca at 3.92 to 4.08 Å and 2 Sr at 4.03 Å [anticuboctahedron]", "Ca5": "9 Ca at 3.98 to 4.06 Å and 3 Sr (1 at 3.98 and 2 at 4.02 Å) [anticuboctahedron]"}, "energy_above_hull_meV_per_atom": null}, "notes_on_the_results": {"notes": ["The energy above the hull has no value, since the competing phases weren't searched for spins that no one atom holds, which could lower them too. Nor were the elements, so the formation energy, which such spins could change by much of its size, has no value either.", "The spin density's absolute value adds up to 3.34 μB per formula unit, and the moments within atomic spheres, without their signs, to 0.22. Before it's relaxed, this state lies 28 meV per atom below the one without spin. Another pattern of the spins is too close in energy to rank, so the pattern is in doubt, and with it the bands near the Fermi level. DFT often gives a metal weak moments that the real one lacks, so this one's may not be real."]}, "run_times": {"relaxation_and_ground_state": ["The learned potential PET-MAD, first guess at the structure, which DFT may not use (6 atoms): 13 s on 4 vCPUs (AMD EPYC).", "r²SCAN single point, 11 runs (6 atoms): from 20 s (120 k-points, light settings) to 8.7 min (120 k-points, spin-polarised, light settings) on 4 vCPUs (Intel Xeon), summing to 38 min.", "r²SCAN relaxation, 2 runs (6 atoms): 46 s (384 k-points, 5 steps) and 56 s (144 k-points, spin-polarised, 4 steps) on 16 vCPUs (Intel Xeon).", "r²SCAN single point, 21 runs: from 10 s (6 atoms, 80 k-points, light settings) to 14 min (6 atoms, 400 k-points, spin-polarised) on 4 vCPUs (Intel Xeon), summing to 66 min.", "r²SCAN relaxation, 2 runs (6 atoms, spin-polarised): 6.3 min (144 k-points, 5 steps) and 9.2 min (400 k-points, 4 steps) on 4 vCPUs (Intel Xeon).", "r²SCAN single point with band energies, 4 runs (6 atoms, 400 k-points, spin-polarised): from 4.3 min (bands at 45 k-points) to 15 min (bands at 229 k-points) on 4 vCPUs (Intel Xeon), summing to 30 min.", "Together these used 10 vCPU-hours."]}}